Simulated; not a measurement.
{"material": "amorphous As₁₇Ag₁₀S₇₃", "nominal_atomic_percent": {"Ag": 10.0, "As": 17.0, "S": 73.0}, "how_its_cells_were_made": "The learned potential PET-MAD-S 1.6 cooled 6 melts of about 100 atoms (starting temperature 1100 to 1200 K) at 12 to 13 K/ps, under 1 GPa and with its pressure corrected to DFT's, to 45% of their starting temperature, and then to 300 K in a few ps. VASP, in r²SCAN+rVV10 without spin, then relaxed each glass's atoms and volume at 0 K. The melts were cooled under a load, which was chosen to bring six trial glasses near their measured densities. So fast a quench leaves more disorder than a real glass has, and the composition may really crystallise or unmix.", "cell": "Number 6 of 6. One cell's values scatter about the glass's.", "atoms_in_the_cell": {"Ag": 10, "As": 18, "S": 75}, "structure": {"method": "A learned potential's quench, last relaxed in r²SCAN+rVV10 by our DFT code.", "cubic_cell_side_angstrom": 13.64, "positions_angstrom": {"Ag": [[4.91, 12.3, 7.12], [7.42, 13.56, 1.17], [6.71, 7.04, 4.93], [3.06, 10.91, 10.79], [12.77, 9.76, 10.47], [1.06, 2.96, 10.5], [6.36, 2.38, 6.71], [5.43, 8.78, 1.74], [6.09, 3.32, 3.42], [2.34, 8.04, 6.83]], "As": [[0.29, 4.57, 6.94], [9.59, 9.49, 11.24], [7.27, 3.91, 0.2], [3.67, 4.34, 7.08], [11.89, 8.21, 4.0], [3.66, 4.76, 0.08], [11.86, 2.63, 1.59], [0.0, 12.94, 10.56], [11.95, 6.82, 1.92], [11.98, 12.96, 0.22], [9.48, 2.25, 8.55], [5.85, 5.24, 9.41], [4.32, 11.68, 2.23], [4.77, 1.28, 4.02], [2.35, 6.66, 11.29], [2.06, 9.01, 0.0], [10.97, 1.41, 5.39], [7.21, 10.45, 5.06]], "S": [[2.0, 1.43, 12.5], [3.9, 5.82, 3.03], [9.74, 12.32, 0.6], [2.46, 12.8, 3.05], [9.76, 0.15, 9.39], [13.43, 5.25, 2.64], [11.27, 6.02, 8.44], [5.97, 12.77, 12.92], [5.25, 6.38, 13.26], [7.42, 3.0, 11.78], [7.77, 13.34, 9.3], [13.05, 2.01, 4.61], [5.19, 3.21, 8.76], [11.76, 1.5, 13.26], [2.94, 1.11, 2.71], [13.0, 1.24, 9.89], [1.55, 6.76, 13.44], [0.85, 10.08, 3.0], [1.34, 9.5, 11.59], [5.94, 5.7, 3.01], [12.97, 1.04, 2.8], [12.05, 11.14, 6.25], [4.48, 12.38, 9.59], [7.56, 8.94, 3.54], [7.59, 12.7, 7.3], [8.93, 7.28, 1.24], [8.66, 4.3, 10.77], [10.62, 9.66, 9.32], [10.02, 12.13, 3.85], [5.94, 8.96, 8.0], [13.28, 5.7, 8.85], [11.8, 12.13, 11.77], [0.54, 8.39, 4.11], [4.11, 12.61, 0.15], [6.5, 10.84, 12.47], [3.82, 1.34, 11.4], [9.92, 5.85, 2.37], [12.03, 12.0, 4.37], [9.68, 3.14, 4.42], [7.62, 5.56, 7.9], [7.6, 8.34, 10.7], [2.04, 10.17, 8.05], [11.31, 2.63, 7.23], [5.92, 13.03, 3.17], [7.5, 8.77, 6.66], [1.88, 5.81, 5.92], [7.12, 10.07, 0.61], [5.24, 2.99, 0.55], [0.19, 9.75, 1.08], [1.64, 11.53, 6.38], [0.44, 8.98, 8.35], [0.86, 13.16, 7.2], [12.36, 12.69, 7.48], [8.34, 2.11, 3.26], [7.0, 4.89, 6.11], [10.58, 7.51, 11.95], [4.19, 0.86, 6.05], [4.07, 8.67, 5.12], [13.54, 4.05, 0.97], [10.42, 3.37, 10.35], [3.05, 4.49, 11.49], [9.92, 10.99, 2.15], [3.45, 7.74, 2.63], [8.58, 2.18, 1.14], [4.41, 7.58, 11.78], [4.07, 6.19, 8.32], [11.7, 6.45, 5.37], [3.34, 0.47, 9.61], [8.06, 0.68, 6.16], [1.86, 3.29, 8.04], [1.26, 13.21, 12.58], [4.84, 10.54, 5.19], [11.14, 7.55, 7.12], [6.66, 9.84, 9.67], [9.06, 6.58, 12.95]]}}, "density": {"method": "The volume that VASP's r²SCAN+rVV10 gave after the learned potential's quench.", "known_error": "It was about 4% under the measured density in 32 chalcogenide glasses and films.", "g_per_cm3": 3.16}, "thermal_conductivity": {"method": "Calculated by the harmonic theory of Allen and Feldman, in r²SCAN+rVV10 without spin, by our plane-wave PAW DFT code. That relaxed the cell's atoms again at its volume, to 0.003 eV/Å, and found its force constants by perturbation theory, at 420 eV and Γ. They were interpolated to 4×4×4 wavevectors. The long-ranged forces of the Born charges are left out in this cell, where the filled and empty levels at that k-point, which may be a defect's, lie within 0.5 eV, and the levels there are smeared by 0.05 eV. A mode's diffusivity sums its couplings to the others by the heat flux, and we gave that sum's delta function a Gaussian's standard deviation of 0.54 meV, which is four spacings of the lower half of the modes. The modes have Bose–Einstein statistics, and the structure is frozen at every temperature. Anharmonicity, the long free paths of sound waves, any electrons' heat and a film's interfaces are left out.", "known_error": "It usually reads low, and it failed its check on changes. For about 35 chalcogenide glasses and films at room temperature, it gave a median of about 0.75 of the measured value, and 0.6 to 1.15 for eight in ten. Most bulk selenides read about 0.7, as did Ge₂Sb₂Te₅, the best-measured film, while one laboratory's films and two Te-rich glasses mostly read high. It followed the changes among bulk Ge–Ga–Se glasses, but among like tellurides it did worse than assuming none. Other temperatures are unchecked, and many such glasses soften or crystallise below 600 K.", "at_300_k_w_per_m_k": 0.175, "along_x_y_and_z_at_300_k_w_per_m_k": [0.145, 0.165, 0.216], "by_temperature_w_per_m_k": {"100 K": 0.155, "150 K": 0.166, "200 K": 0.171, "250 K": 0.174, "300 K": 0.175, "400 K": 0.177, "500 K": 0.177, "600 K": 0.178}}, "run_times": ["r²SCAN+rVV10 relaxation, perturbation theory and Allen–Feldman sums in our DFT code (103 atoms): 1,978 s on 16 vCPUs (AMD EPYC)."]}